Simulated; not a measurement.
{"formula": "Li2Ca2P6O18·8H2O", "space_group": "P-1", "property": "refractive index and optical absorption", "method": {"name": "r²SCAN by independent particles, moved to HSE06's gap, without excitons, local fields, phonons or spin–orbit coupling", "program": "dft", "known_error": "In our tests on 54 crystals with direct gaps over 1.2 eV, it missed the refractive index measured below the gap by 3% on average, while Abbe numbers were about a quarter too high, and absorption near the edge was often only half the measured."}, "notes": ["The onsets share the error of HSE06's gap. In our tests on 19 crystals other than halides to which it gave over 6 eV, HSE06 missed the measured gap, mostly an edge of absorption, by 0.65 eV on average, and was usually too narrow.", "The remaining notes are on the crystal's structure and ground state.", "The gap in r²SCAN is typically 20 to 30% too narrow, by our tests."], "structure": {"cell": {"a": 7.218, "b": 7.586, "c": 10.172, "alpha": 85.73, "beta": 74.38, "gamma": 78.58}, "sites": [["Li", "1a", 0, 0, 0], ["Li", "1g", 0, 0.5, 0.5], ["Ca", "2i", 0.172, 0.193, 0.2403], ["H", "2i", 0.068, 0.2607, 0.7907], ["H", "2i", 0.0876, 0.6347, 0.0905], ["H", "2i", 0.1529, 0.3439, 0.9778], ["H", "2i", 0.1749, 0.178, 0.5522], ["H", "2i", 0.2981, 0.2957, 0.5956], ["H", "2i", 0.3064, 0.8613, 0.0921], ["H", "2i", 0.3499, 0.3858, 0.988], ["H", "2i", 0.359, 0.9815, 0.9651], ["P", "2i", 0.2554, 0.8041, 0.4857], ["P", "2i", 0.334, 0.8014, 0.7483], ["P", "2i", 0.4097, 0.5475, 0.2687], ["O", "2i", 0.02, 0.2622, 0.8903], ["O", "2i", 0.0997, 0.7042, 0.5627], ["O", "2i", 0.1214, 0.8561, 0.8148], ["O", "2i", 0.1649, 0.2794, 0.6081], ["O", "2i", 0.2045, 0.9711, 0.4075], ["O", "2i", 0.2146, 0.3886, 0.0413], ["O", "2i", 0.2446, 0.4492, 0.3259], ["O", "2i", 0.2672, 0.9827, 0.0553], ["O", "2i", 0.3765, 0.8487, 0.5867], ["O", "2i", 0.3823, 0.5851, 0.7512], ["O", "2i", 0.4164, 0.6566, 0.1407], ["O", "2i", 0.429, 0.667, 0.388], ["O", "2i", 0.4788, 0.8733, 0.7987]], "relaxed_in": "r²SCAN", "starting_structure": "a measured one from the Crystallography Open Database"}, "values": {"refractive_index_at_long_wavelengths": 1.53, "electronic_permittivity": 2.33, "refractive_index_at_589_nm": 1.54, "refractive_index_at_589_nm_by_polarisation": {"at 27° from b": 1.53, "at 26° from c": 1.53, "at 43° from a": 1.54}, "birefringence_at_long_wavelengths": 0.015, "birefringence_at_589_nm": 0.015, "abbe_number": 84, "onset_of_direct_absorption_at_1_per_μm_eV": 7.79, "onset_above_band_gap_eV": 0.45, "onset_of_direct_absorption_at_10_per_μm_eV": 9.12, "direct_absorption_at_589_nm_per_μm": 0, "efficiency_of_an_ideal_solar_cell_0.5_μm_thick_by_direct_absorption_percent": 0.0}, "ground_state": {"method": "r²SCAN", "program": "dft", "energy_above_hull_meV_per_atom": 28, "magnetic_order": "none"}, "notes_on_the_results": {"notes": ["Every transition is moved up by 1.22 eV, which makes the least direct gap 7.41 eV, as in HSE06. The band gap in HSE06 is 7.34 eV, and without phonons nothing is absorbed between the two.", "The transition across r²SCAN's least direct gap, at Γ, is weak: its Kane energy 2|p|²/m is 0.21 eV, as a mean over polarisations. That is summed over the 2 transitions within about 0.03 eV of the lowest. The first transition at that point whose mean Kane energy is 1 eV or more lies 1.10 eV higher.", "Direct absorption that is under 1 per μm, but can still matter in a thick piece, begins at the least direct gap of 7.41 eV.", "Some polarisation reaches 1 per μm at 7.67 eV, and at 8.03 eV all of them do, a spread of 0.36 eV. The first polarisation lies at 46° from b and the last at 49° from a, 85° apart.", "Up to 14 eV, the mean ε₂, smoothed, has a peak of 2.5 at 12.0 eV."]}, "run_times": {"this_property": ["HSE06 single point with band energies (52 atoms, 12 k-points, bands at 6 k-points): 44 s on 16 vCPUs (AMD EPYC).", "r²SCAN single point with independent-particle optics, 2 runs (52 atoms, 40 k-points): 33 s (1 k-point for the optics, 102 empty bands) and 13 min (145 empty bands) on 16 vCPUs (AMD EPYC).", "Together these used 3.8 vCPU-hours."]}}